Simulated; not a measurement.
{"formula": "LaFe6Ga6", "space_group": "Immm", "property": "orbital make-up of the electronic states", "method": {"name": "r²SCAN, with Löwdin's projections of the states", "program": "our DFT code", "known_error": "In our tests on 61 crystals, our DFT code and VASP agreed within 0.05 eV on a centre and 1 point on a share nine times in ten, but another choice of orbitals often changes a share by 10 to 60% of itself, and typically moves a centre by 0.1 eV, or by 0.3 for an early metal's d and 0.7 for a metal's p."}, "notes": ["Our DFT code projects the states on free atoms' orbitals, made orthogonal by Löwdin's method, and our own script averages over energy, so counts and shares are approximate.", "A shell's centre is the mean energy of the middle 80% of its filled states, over all its element's atoms, and its marks are the means around their 10% and 90% points. Its count includes its share of the bonds, so a formally empty shell has one too.", "Energies are from the Fermi level, and states are counted down to −12 eV, or −17 for La 5d, Ga 4s and Ga 4p. A shell may have gaps between its marks, so its centre is a mean and needn't be a level. Weight in a distant band can pull a mark far out, and the centre too.", "Densities of states are of both spins, and are converged to about 5%, except beside narrow peaks and in dips. Those at the Fermi level are averaged over about 0.1 eV, so beside a steep edge they take in its tail.", "The rest of the states lies in shells that aren't named, such as most elements' outer s, or in no orbital, as between the atoms. Most metals' empty p shells aren't projected on, so their neighbours' counts and shares take in part of that weight.", "The d shell of La is wide enough to take in part of the neighbours' states, so its weight in the filled states and at the Fermi level can be too high.", "The f shell of La is empty in the free atom, so its count is mixed in from other states, and its weight in the filled states and at the Fermi level depends much on the projection.", "The remaining notes are on the crystal's structure and ground state.", "r²SCAN puts the magnetic metals Cr, Fe and Co too low in energy beside many of their compounds, so one that has been made can seem unstable, most of all where that element is among its competing phases.", "r²SCAN can give a metal moments that are too large, or that the real one lacks, and can choose the wrong order."], "structure": {"cell": {"a": 5.032, "b": 8.749, "c": 8.765}, "sites": [["La", "2a", 0, 0, 0], ["Fe", "4h", 0, 0.2582, 0.5], ["Fe", "8k", 0.25, 0.25, 0.25], ["Ga", "4g", 0, 0.338, 0], ["Ga", "4i", 0, 0, 0.3503], ["Ga", "4j", 0.5, 0, 0.2024]], "relaxed_in": "r²SCAN", "starting_structure": "a calculated one from the Alexandria database"}, "values": {"filled_shells": {"La 5d": {"electrons_per_atom": 2.7, "centre_eV": -2.71, "lower_mark_eV": -6.8, "upper_mark_eV": -0.5}, "La 4f": {"electrons_per_atom": 0.2, "centre_eV": -1.74, "lower_mark_eV": -4.6, "upper_mark_eV": -0.3}, "Fe 3d": {"electrons_per_atom": 6.7, "centre_eV": -2.46, "lower_mark_eV": -4.2, "upper_mark_eV": -0.7}, "Ga 4s": {"electrons_per_atom": 1.2, "centre_eV": -6.45, "lower_mark_eV": -9.8, "upper_mark_eV": -2.3}, "Ga 4p": {"electrons_per_atom": 2.3, "centre_eV": -3.47, "lower_mark_eV": -8.4, "upper_mark_eV": -0.7}}, "states_at_the_fermi_level_per_eV_per_atom": 0.61, "mean_states_per_eV_per_atom_in_ranges_from_the_fermi_level": {"−1.5 to 0 eV": 0.82, "−0.3 to 0 eV": 0.66, "0 to 0.3 eV": 0.42, "0 to 1.5 eV": 0.51}, "shares_at_the_fermi_level_percent": {"Fe 3d": 61, "Ga 4p": 24, "La 5d": 7, "Ga 4s": 2, "La 4f": 1, "the rest": 5}, "states_at_the_fermi_level_per_eV_per_atom_of_its_element": {"La 5d": 0.52, "La 4f": 0.071, "Fe 3d": 0.8, "Ga 4s": 0.032, "Ga 4p": 0.32}}, "ground_state": {"method": "r²SCAN", "program": "our DFT code", "energy_above_hull_meV_per_atom": 77, "magnetic_order": "ferromagnetic"}, "notes_on_the_results": {"notes": ["Within 1.5 eV of the Fermi level the density of states, per eV and atom and averaged over about 0.1 eV, is highest (1.03) at −1.40 eV. Within 1.5 eV of the Fermi level it is lowest (0.37) at +0.20 eV."]}, "run_times": {"this_property": ["Our DFT code, r²SCAN single point with density of states (13 atoms, 8×8×8 k-mesh, 15×15×15 k-mesh for the density of states, spin-polarised): 2.3 min on 16 vCPUs (AMD EPYC)."]}}